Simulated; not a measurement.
{"formula": "K4Cu3F10", "space_group": "I4/mmm", "property": "relaxed structure and formation energy", "method": {"name": "r²SCAN", "program": "dft", "known_error": "On oxides and halides in our tests, it missed measured formation enthalpies by 0.07 eV per atom and volumes by 1% on average. Its competing phases and elements may have used any of our builds. Put on one zero, their energies agreed within 0.13 meV per atom in nine of ten, but about one magnetic run in fifty ended in another state."}, "notes": ["A learned potential took the relaxation's first steps, and DFT finished it. No distortion of lower symmetry was looked for, except any that an order of spins or orbitals brings, so the crystal may be unstable against one.", "The hull is built from a list of measured and predicted phases of these elements, in the same method. Most of those were relaxed by a learned potential and then loosely by DFT, which in a few left the potential's cell as it was.", "In our tests the cohesive energies of 22 transition metals missed by 0.4 eV per atom on average, and a compound carries its elements' errors in proportion.", "The states at the Fermi level are averaged over about 0.1 eV.", "A label such as K1 counts that element's sites, in the structure's order.", "The formation energy is relative to bcc K, fcc Cu and F₂ molecules.", "Without a U, r²SCAN can turn an insulating oxide or halide with moments into a metal.", "r²SCAN can give a metal moments that are too large, or that the real one lacks, and can choose the wrong order."], "caution": "Some of these results are doubtful; see the notes after them.", "structure": {"cell": {"a": 4.036, "c": 28.837}, "sites": [["K", "4e", 0, 0, 0.2981], ["K", "4e", 0, 0, 0.4307], ["Cu", "2a", 0, 0, 0], ["Cu", "4e", 0, 0, 0.1395], ["F", "4c", 0, 0.5, 0], ["F", "4e", 0, 0, 0.0727], ["F", "4e", 0, 0, 0.2069], ["F", "8g", 0, 0.5, 0.139]], "relaxed_in": "r²SCAN", "before_relaxation": {"source": "a calculated one from the Alexandria database", "space_group": "I4/mmm", "cell": {"a": 4.106, "c": 29.09}, "sites": [["K", "4e", 0, 0, 0.2982], ["K", "4e", 0, 0, 0.4317], ["Cu", "2a", 0, 0, 0], ["Cu", "4e", 0, 0, 0.1385], ["F", "4c", 0, 0.5, 0], ["F", "4e", 0, 0, 0.0694], ["F", "4e", 0, 0, 0.2072], ["F", "8g", 0, 0.5, 0.1375]]}}, "values": {"formation_energy_eV_per_atom": -2.442, "energy_above_hull_meV_per_atom": 19, "cohesive_energy_eV_per_atom": 3.85, "band_gap_eV": 0.0, "states_at_fermi_level_per_eV_per_atom": 0.14, "unenhanced_sommerfeld_coefficient_mJ_per_K2_per_mol_of_atoms": 0.33, "density_g_per_cm3": 3.8, "volume_Å3_per_atom": 13.82, "magnetic_order": "ferromagnetic", "kind_of_order_is_decided_in_this_method": false, "net_moment_μB_per_formula_unit": 3.0, "dimensions_of_bonding": 3, "is_polar": false, "nearest_neighbours_Å": {"Cu–F": 1.93, "K–F": 2.63}, "neighbours": {"K1": "9 F (1 at 2.63, 4 at 2.71 and 4 at 2.86 Å)", "K2": "12 F (4 at 2.84, 4 at 2.85 and 4 at 2.86 Å) [KF₁₂ cuboctahedron]", "Cu1": "6 F (4 at 2.02 and 2 at 2.10 Å) [CuF₆ octahedron]", "Cu2": "6 F (1 at 1.93, 1 at 1.94 and 4 at 2.02 Å) [CuF₆ octahedron]", "F1, F2 and F4": "2 Cu at 1.93 to 2.10 Å (179 to 180° apart) and 4 K at 2.71 to 2.86 Å", "F3": "1 Cu at 1.94 Å and 5 K (1 at 2.63 and 4 at 2.86 Å)"}, "shortest_distances_of_other_pairs_Å": {"K–Cu": 3.37, "K–K": 3.82}, "lowest_mixture_of_other_formulas": [{"formula": "K3Cu2F7", "space_group": "Ccce", "share_of_atoms": 0.706, "formation_energy_eV_per_atom": -2.49, "structure_is_by_analogy": true}, {"formula": "KCuF3", "space_group": "I4/mcm", "share_of_atoms": 0.294, "formation_energy_eV_per_atom": -2.39, "structure_is_from": "the Materials Project"}], "energy_above_that_mixture_meV_per_atom": 19}, "notes_on_the_results": {"notes": ["Through its 6 F, Cu1 shares corners with 6 Cu (Cu–F–Cu 180°). Through its 6 F, Cu2 shares corners with 5 Cu (Cu–F–Cu 179 to 180°). That count leaves out K.", "Learned potentials relaxed some other structures of this formula and put them higher, and DFT didn't calculate them, so one may still be lower. The nearest is in space group C2/m, and is estimated to lie about 40 meV per atom higher.", "The relaxed crystal is itself among the listed phases, one from Alexandria.", "The magnetic order is undecided, since the lowest states are too close to rank with confidence.", "The Cu ions lie on a symmetry axis and, by a rough count from the net moment, may have their d level partly filled, and no run started from a Jahn–Teller distortion that alternates from ion to ion. So r²SCAN could have missed a gap that needs such a distortion, or an order of the orbitals or charges.", "Its electrons could fill whole bands, but these overlap the next by at least 1.40 eV."]}, "run_times": {"relaxation_and_ground_state": ["The learned potential PET-MAD, first guess at the structure, which DFT may not use (17 atoms): 11 s on 4 vCPUs (Intel Xeon).", "r²SCAN single point, 5 runs (17 atoms): from 14 s (128 k-points, light settings) to 46 s (128 k-points, spin-polarised, light settings) on 4 vCPUs (Intel Xeon), summing to 2.3 min.", "r²SCAN single point, 15 runs (spin-polarised): from 9 s (34 atoms, 64 k-points, light settings) to 2.5 min (68 atoms, 144 k-points) on 16 vCPUs, summing to 8.9 min.", "r²SCAN relaxation, 4 runs (spin-polarised): from 28 s (17 atoms, 243 k-points, 4 steps) to 13 min (68 atoms, 144 k-points, 5 steps) on 16 vCPUs (Intel Xeon), summing to 19 min.", "r²SCAN single point with band energies, 2 runs (17 atoms, 576 k-points, spin-polarised): 30 s (bands at 106 k-points) and 32 s (bands at 7 k-points) on 16 vCPUs.", "Together these used 7.9 vCPU-hours."]}}